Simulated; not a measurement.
{"formula": "V3Fe", "space_group": "Pm-3n", "property": "optical response and colour of a metal", "method": {"name": "r²SCAN", "program": "dft", "known_error": "In our tests on 21 metals, its reflectance near 633 nm missed the measured one by 4 percentage points in the median, but by 19 to 28 in copper, TiN and AuAl₂, and in an earlier test by 38 in VN."}, "notes": ["The spectrum is that of independent particles, without local fields or spin–orbit coupling. The free electrons' damping isn't calculated, but taken as 0.1 eV. The transitions between bands are smeared by 0.1 eV, and their lifetimes, which would smooth peaks and dips, are left out.", "A reflectance is a flat surface's at normal incidence, and the colour is that of its mirror reflection in daylight. They and ε are means over polarisations. The film is free-standing and has that mean ε, and the sunlight is AM1.5G. The sphere is far smaller than the wavelength, and a value for a range is a mean over photon energy.", "These are the figures of the magnetic order that is given, and can change much with that order. The plasma energy and colour can be far off if the moments are false.", "The lowest plasmon is taken as the first energy at which ε₁ rises through zero with an ε₂ under 2, or under 5 if that zero is sharp. The strongest peak of energy loss can lie far higher. Over 8 eV ε₁ often grazes zero, so the plasmon can be many eV wide, and another zero could have counted. Its energy hasn't been tested against measurement.", "The remaining notes are on the crystal's structure and ground state.", "A real form can lie above another if it is made at high pressure or temperature. DFT can also misrank two forms, as r²SCAN puts rutile above anatase, and hcp Co above bcc.", "r²SCAN puts the magnetic metals Cr, Fe and Co too low in energy beside many of their compounds, so one that has been made can seem unstable, most of all where that element is among its competing phases.", "r²SCAN can give a metal moments that are too large, or that the real one lacks, and can choose the wrong order."], "values": {"unscreened_plasma_energy_of_free_electrons_eV": 2.62, "lowest_plasmon_eV": 11.19, "interband_onset_eV": null, "reflectance_percent": {"450 nm": 62, "550 nm": 66, "633 nm": 68, "650 nm": 68}, "permittivity_at_633_nm": {"ε1": -10, "ε2": 35}, "interband_ε2": {"0.5 eV": 104, "0.75 eV": 92, "1 eV": 74, "1.25 eV": 66, "1.5 eV": 55, "2 eV": 34, "3 eV": 18, "5 eV": 11}, "plasmonic_quality_−ε1/ε2_at_633_nm": 0.3, "colour_CIELAB": {"L*": 85, "a*": 0, "b*": 4, "C*": 4}, "sunlight_absorbed_by_an_opaque_piece_percent": 32, "daylight_through_a_10_nm_film_percent": 13, "absorption_of_a_small_sphere_in_water_um2_per_um3": {"400 to 700 nm": 10, "700 to 1350 nm": 2.5}, "mean_interband_ε2_from_800_to_2500_nm": 76}, "structure": {"cell": {"a": 4.64}, "sites": [["V", "6c", 0.25, 0, 0.5], ["Fe", "2a", 0, 0, 0]], "relaxed_in": "r²SCAN", "starting_structure": "a calculated one from the Materials Project"}, "ground_state": {"method": "r²SCAN", "program": "dft", "energy_above_hull_meV_per_atom": 13, "magnetic_order": "antiferromagnetic"}, "notes_on_the_results": {"notes": ["The mean ε₁ first rises through zero at 0.45 eV, but with an ε₂ of 119 that is too damped to count as a plasmon. The lowest zero that is sharp, or has little loss, is the plasmon at 11.19 eV.", "Up to 8 eV, the mean ε₂ of the transitions between bands has a local peak of 5.1 at 7.3 eV. It is already over 1 at 0.3 eV, the lowest energy that is looked at, so no onset is given. A clear window, in which it stays under 1 just above the plasmon, is looked for only where the plasmon lies under 5 eV.", "The absorption of a small sphere of it in water has no strong, clear peak between 0.5 and 5 eV, but rises to 39 μm² per μm³ by 5 eV. The sphere's plasmon needs ε₁ near −3.5 and a small ε₂.", "The remaining notes are on the crystal's structure and ground state.", "The crystal lies 13 meV per atom above another structure of this formula, one built by analogy with a form of Mn₃Fe, in space group P4/mmm."]}, "run_times": {"this_property": ["r²SCAN single point with independent-particle optics (16 atoms, 432 k-points, 144 empty bands, spin-polarised): 32 min on 4 vCPUs (AMD EPYC)."]}}